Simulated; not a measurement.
{"material": "amorphous SiO₂/largely crystalline HfO₂ with an oxide layer of Te, at 10.9×10¹⁴ cations/cm²", "family": "thinner and thicker dipole layers between amorphous silica and largely crystalline hafnia", "design": {"dopant": "Te", "codopant": null, "share": 50, "cations": 12}, "added_cations_1e14_per_cm2": {"Te": 10.88}, "method": "Learned potentials made this structure. NEP89 quenched the two films, and PET-MAD relaxed them, and then, with every mass set to 25 u, melted the middle of the stack at 5000 K, held it at 3200 K for 4.5 ps, cooled it to 1400 K in 9 ps and then to 100 K, and relaxed it. r²SCAN at 500 eV (PAW, Γ point, dipole correction) then relaxed it for up to 12 steps, towards 0.12 eV/Å. Atoms tagged 0 stayed where the potentials put them, and those tagged 2 moved as one body. The undoped stacks' and crystalline oxides' values were calculated beforehand in the DFT code, with the same PAW files. A threshold shift is the vacuum step of a blank, which is the same stack with a layer of HfO₂, less this stack's. The blank's layer has as many cations as this one. What HSE06 adds to the blank is taken from a blank with eight. No cell was tested for whether bonds still join the silica to the hafnia.", "check_against_measurements": "At this dose the method failed its check. With La, Al and Y, mean shifts from the blank were 0.37 V off, where predicting no shift gives 0.29, though the three came out in the measured order. From the stack with no layer, which wasn't the check's zero, they were 0.20 V off. The measured values were interpolated or scaled from other doses, and the other elements and quantities are unchecked at this one. No measured shift was compared for Te.", "limits": "There is no silicon channel, gate metal or fixed charge, and the layer was put at the interface by hand. The potentials have no explicit long-range electrostatics. PET-MAD's energies favour large dipoles more than r²SCAN's do, so it probably exaggerates differences between layers. The slab's free faces can set its gap. The melt's height is fixed by an assumed volume for each oxide, which the added thickness mostly repeats.", "note": "This is one small glass. Its step scatters from glass to glass by 0.6 to 1.2 V, depending on the layer, so only the mean of many is a prediction. A state's shares are as the DFT code divides it among the atoms, and another division would give other shares.", "zero_of_the_shifts": "The blank only adds HfO₂ to HfO₂, which should shift nothing, yet its vacuum step lies 0.41 ± 0.05 V from that of the stack with no layer, for an unknown cause. So the zero of these shifts is unsure by about that much, and those from the blank were mostly more negative than the measured ones.", "threshold_shift_of_all_cells_V": {"mean": -0.941, "standard_error": 0.08, "cells": 128, "mean_from_the_stack_with_no_layer": -0.531}, "r2SCAN": {"vacuum_step_hafnia_less_silica_eV": -1.942, "slab_gap_eV": 2.759, "highest_filled_state_shares": {"O": 0.75, "Si": 0.03, "Hf": 0.0, "Te": 0.22}, "lowest_empty_state_shares": {"O": 0.44, "Si": 0.01, "Hf": 0.02, "Te": 0.53}, "threshold_shift_V": -0.005, "largest_force_left_eV_per_angstrom": 0.161, "dopants": {"Te": {"effective_coordination_number": 3.2, "oxygen_bond_angstrom": 1.92, "share_of_its_oxygens_on_Si": 0.35, "share_of_its_oxygens_on_Hf": 0.46}}, "Si_O_Si_bridges": 41, "oxygens_on_one_Si": 14, "O_O_bonds": 0}, "structure_from_the_learned_potentials": {"cell_angstrom": [10.5, 10.5, 32.0], "elements": "O O O O O Si O Si O O O O Si O Si O Si O Si O O O O Si O Si Si Si O Si O O O Si O Si Si O Si Si O O Si O O Si O Si O O O O O O O Si Si O O O O Si O O O O O O Si O O Si O O O O Hf O Hf Hf Hf Hf O O O O O O O Hf O O O O O O Hf O Hf Hf O O O O O O Hf O O O O Hf O Hf O O O Hf O Hf O O O O Hf O O O O O Hf Hf Hf O O Hf Hf O O Hf O Hf Hf Hf O Te O O O O O O O Te O O Te Te Te O O Te O O O O Te O O O O O Te O Te Te O O Te Te", "tags": "111010001010100110011111111010010001111111010010001100111010000001000010112111222221212221211121221211112122112121212222221122122212111112112112111111111111111111111111111111111111", "positions_angstrom": [[5.482, 0.655, 10.668], [2.398, 7.721, 9.973], [4.672, 5.302, 12.315], [7.817, 4.798, 8.097], [2.56, 3.638, 11.712], [1.522, 1.25, 6.346], [5.402, 3.393, 7.84], [4.64, 0.647, 6.477], [6.385, 6.527, 14.014], [2.52, 8.545, 5.526], [4.214, 4.51, 9.9], [1.077, 5.396, 6.827], [4.929, 10.322, 9.42], [9.558, 6.74, 8.058], [8.636, 4.002, 6.94], [9.506, 1.032, 9.479], [1.344, 6.908, 10.9], [3.071, 0.876, 6.232], [10.462, 2.067, 8.699], [1.923, 6.587, 12.399], [10.446, 7.714, 10.971], [6.894, 8.14, 11.732], [9.6, 10.116, 12.135], [9.0, 4.569, 11.761], [6.778, 1.119, 12.964], [2.523, 7.35, 13.687], [7.148, 8.285, 10.108], [1.106, 8.886, 6.243], [1.476, 7.736, 14.826], [4.436, 5.568, 5.845], [0.708, 10.421, 5.783], [0.769, 2.892, 9.867], [4.964, 9.688, 5.843], [10.241, 6.297, 6.638], [1.336, 2.779, 5.74], [5.227, 3.539, 16.175], [4.099, 4.059, 11.443], [3.195, 8.691, 12.989], [5.397, 1.322, 12.123], [3.246, 10.118, 13.716], [4.16, 0.666, 12.944], [9.208, 4.95, 10.208], [2.011, 4.146, 6.373], [0.685, 10.06, 16.454], [1.316, 8.785, 7.87], [4.153, 4.334, 8.324], [4.018, 9.775, 15.169], [5.995, 3.208, 6.316], [0.04, 7.7, 5.86], [4.352, 5.691, 7.466], [8.517, 5.897, 12.528], [5.835, 8.96, 9.456], [7.597, 3.036, 6.21], [9.241, 5.176, 5.971], [3.311, 10.048, 9.557], [1.15, 3.985, 10.972], [5.021, 5.63, 13.843], [9.753, 3.099, 7.682], [7.449, 6.807, 9.583], [5.626, 4.54, 5.451], [3.855, 8.33, 7.765], [4.02, 8.399, 6.135], [4.667, 7.1, 5.399], [5.421, 1.825, 5.711], [1.115, 1.322, 7.891], [8.405, 9.232, 9.745], [2.792, 3.655, 7.726], [5.012, 0.698, 8.061], [2.661, 8.774, 8.787], [3.067, 4.83, 5.331], [5.055, 2.859, 11.875], [8.626, 5.834, 9.026], [8.037, 2.835, 14.757], [0.031, 6.535, 21.473], [2.221, 2.036, 26.668], [1.75, 0.184, 14.03], [4.02, 7.624, 22.587], [4.083, 6.202, 21.163], [7.471, 8.433, 26.241], [2.22, 5.847, 25.146], [0.471, 8.434, 26.244], [0.471, 3.183, 26.243], [7.471, 6.96, 24.853], [5.236, 1.656, 18.55], [0.47, 9.685, 24.659], [7.614, 6.495, 21.37], [0.472, 1.712, 24.853], [5.722, 7.288, 26.667], [0.471, 4.435, 24.66], [1.919, 5.782, 20.887], [9.219, 9.727, 26.614], [0.078, 2.534, 16.374], [2.18, 6.491, 22.966], [4.023, 4.202, 17.065], [9.22, 2.036, 26.667], [9.089, 3.662, 22.29], [3.972, 8.433, 26.244], [7.47, 1.711, 24.853], [5.78, 10.315, 21.307], [5.72, 5.847, 25.145], [7.74, 9.478, 21.669], [0.355, 4.407, 20.398], [5.115, 4.13, 19.606], [5.942, 1.006, 23.021], [2.22, 7.287, 26.669], [7.525, 4.448, 19.955], [5.72, 0.598, 25.143], [9.221, 7.286, 26.668], [2.028, 1.635, 22.921], [4.139, 9.046, 20.816], [3.969, 4.433, 24.662], [9.238, 0.209, 21.061], [7.47, 9.684, 24.657], [8.768, 3.541, 16.474], [3.969, 9.683, 24.66], [7.329, 1.55, 20.785], [2.218, 9.728, 26.617], [2.22, 0.598, 25.144], [0.471, 6.961, 24.854], [9.221, 0.598, 25.142], [5.72, 2.037, 26.668], [5.72, 4.479, 26.619], [6.623, 3.654, 16.997], [9.044, 10.184, 19.049], [7.47, 3.183, 26.244], [3.971, 1.711, 24.854], [8.895, 7.454, 19.268], [3.97, 6.96, 24.857], [7.468, 4.434, 24.66], [2.218, 4.478, 26.62], [7.527, 2.462, 22.762], [9.221, 5.848, 25.144], [5.947, 5.295, 21.208], [1.942, 7.751, 20.211], [5.585, 8.884, 22.755], [0.41, 2.95, 21.89], [0.533, 7.918, 22.829], [9.22, 4.476, 26.617], [2.465, 3.761, 21.53], [7.37, 7.878, 22.83], [5.721, 9.729, 26.616], [9.162, 5.638, 20.142], [6.921, 2.751, 19.094], [3.971, 3.183, 26.244], [0.116, 1.607, 20.573], [7.858, 7.535, 13.249], [4.742, 1.97, 15.894], [8.534, 2.371, 18.122], [3.79, 6.543, 14.387], [6.378, 9.32, 19.497], [6.704, 9.148, 14.194], [2.574, 5.384, 18.979], [1.292, 5.427, 10.24], [3.415, 3.732, 18.821], [5.734, 6.387, 23.066], [0.005, 4.051, 12.152], [2.248, 9.536, 20.704], [8.54, 1.856, 13.218], [4.34, 0.659, 17.239], [7.94, 3.401, 12.039], [5.214, 4.31, 14.759], [5.622, 8.724, 15.599], [9.212, 7.678, 23.459], [6.039, 3.709, 22.271], [4.092, 1.223, 21.063], [9.138, 1.07, 22.945], [10.307, 6.371, 16.657], [9.311, 0.531, 14.764], [0.177, 9.399, 21.461], [6.121, 10.219, 16.668], [2.382, 9.055, 22.58], [9.112, 7.7, 16.155], [3.698, 2.454, 22.468], [9.333, 5.19, 17.962], [7.882, 8.835, 18.447], [0.54, 1.167, 17.551], [9.712, 5.068, 15.432], [2.411, 1.59, 17.47], [10.112, 9.759, 10.391], [0.114, 9.67, 14.602]]}, "structure_after_r2SCAN": {"cell_angstrom": [10.5, 10.5, 32.0], "elements": "O O O O O Si O Si O O O O Si O Si O Si O Si O O O O Si O Si Si Si O Si O O O Si O Si Si O Si Si O O Si O O Si O Si O O O O O O O Si Si O O O O Si O O O O O O Si O O Si O O O O Hf O Hf Hf Hf Hf O O O O O O O Hf O O O O O O Hf O Hf Hf O O O O O O Hf O O O O Hf O Hf O O O Hf O Hf O O O O Hf O O O O O Hf Hf Hf O O Hf Hf O O Hf O Hf Hf Hf O Te O O O O O O O Te O O Te Te Te O O Te O O O O Te O O O O O Te O Te Te O O Te Te", "tags": "111010001010100110011111111010010001111111010010001100111010000001000010112111222221212221211121221211112122112121212222221122122212111112112112111111111111111111111111111111111111", "positions_angstrom": [[5.383, 0.736, 10.719], [2.42, 7.716, 9.967], [4.522, 5.499, 12.242], [7.817, 4.798, 8.097], [2.483, 3.738, 11.727], [1.522, 1.25, 6.346], [5.402, 3.393, 7.84], [4.64, 0.647, 6.477], [6.394, 6.574, 13.92], [2.52, 8.545, 5.526], [4.17, 4.552, 9.889], [1.077, 5.396, 6.827], [4.906, 10.37, 9.444], [9.558, 6.74, 8.058], [8.636, 4.002, 6.94], [9.484, 1.068, 9.49], [1.305, 6.969, 10.866], [3.071, 0.876, 6.232], [10.462, 2.067, 8.699], [1.869, 6.692, 12.377], [10.425, 7.792, 10.899], [6.846, 8.196, 11.695], [9.462, 10.15, 12.212], [8.974, 4.769, 11.841], [6.585, 1.345, 13.068], [2.294, 7.548, 13.663], [7.16, 8.333, 10.077], [1.106, 8.886, 6.243], [1.247, 7.528, 14.866], [4.436, 5.568, 5.845], [0.708, 10.421, 5.783], [0.736, 2.921, 9.882], [4.964, 9.688, 5.843], [10.241, 6.297, 6.638], [1.336, 2.779, 5.74], [5.033, 4.013, 16.159], [4.006, 4.187, 11.442], [2.534, 9.062, 13.07], [5.232, 1.452, 12.151], [2.883, 10.478, 13.762], [3.963, 0.812, 12.932], [9.139, 4.984, 10.256], [2.011, 4.146, 6.373], [0.526, 10.666, 16.58], [1.316, 8.785, 7.87], [4.153, 4.334, 8.324], [3.633, 10.039, 15.203], [5.995, 3.208, 6.316], [0.04, 7.7, 5.86], [4.352, 5.691, 7.466], [8.665, 6.192, 12.534], [5.845, 9.038, 9.462], [7.597, 3.036, 6.21], [9.241, 5.176, 5.971], [3.297, 10.057, 9.558], [1.068, 4.038, 10.978], [4.902, 5.946, 13.725], [9.753, 3.099, 7.682], [7.456, 6.852, 9.553], [5.626, 4.54, 5.451], [3.855, 8.33, 7.765], [4.02, 8.399, 6.135], [4.667, 7.1, 5.399], [5.421, 1.825, 5.711], [1.115, 1.322, 7.891], [8.425, 9.278, 9.768], [2.792, 3.655, 7.726], [5.012, 0.698, 8.061], [2.661, 8.774, 8.787], [3.067, 4.83, 5.331], [4.968, 3.004, 11.903], [8.626, 5.834, 9.026], [7.902, 3.156, 14.84], [-0.109, 7.328, 21.304], [2.038, 2.805, 26.61], [1.507, 0.74, 14.134], [3.863, 8.355, 22.518], [3.924, 6.95, 21.08], [7.288, 9.202, 26.183], [2.037, 6.616, 25.088], [0.288, 9.204, 26.186], [0.288, 3.952, 26.185], [7.288, 7.729, 24.795], [5.186, 2.187, 18.512], [0.287, 10.454, 24.601], [7.43, 7.215, 21.284], [0.288, 2.481, 24.796], [5.539, 8.057, 26.609], [0.288, 5.204, 24.603], [1.767, 6.526, 20.778], [9.036, 10.496, 26.557], [-0.102, 3.098, 16.301], [2.002, 7.224, 22.881], [3.857, 4.712, 17.059], [9.037, 2.805, 26.609], [8.937, 4.376, 22.277], [3.788, 9.202, 26.186], [7.287, 2.48, 24.795], [5.629, 11.058, 21.235], [5.537, 6.616, 25.087], [7.569, 10.196, 21.602], [0.193, 5.148, 20.354], [4.932, 4.754, 19.57], [5.757, 1.748, 22.961], [2.037, 8.056, 26.612], [7.338, 5.185, 19.871], [5.537, 1.367, 25.085], [9.038, 8.056, 26.611], [1.875, 2.402, 22.868], [3.981, 9.811, 20.732], [3.786, 5.202, 24.604], [9.076, 0.944, 21.029], [7.287, 10.453, 24.6], [8.618, 4.154, 16.436], [3.786, 10.452, 24.602], [7.18, 2.276, 20.758], [2.035, 10.497, 26.56], [2.037, 1.367, 25.086], [0.288, 7.73, 24.796], [9.038, 1.368, 25.084], [5.538, 2.806, 26.61], [5.537, 5.248, 26.562], [6.45, 4.245, 16.927], [8.924, 10.936, 19.016], [7.288, 3.952, 26.186], [3.788, 2.48, 24.796], [8.654, 8.222, 19.215], [3.787, 7.729, 24.799], [7.285, 5.203, 24.602], [2.035, 5.247, 26.562], [7.366, 3.201, 22.724], [9.038, 6.617, 25.087], [5.781, 6.016, 21.127], [1.825, 8.491, 20.055], [5.411, 9.62, 22.682], [0.258, 3.71, 21.831], [0.345, 8.625, 22.738], [9.037, 5.246, 26.559], [2.332, 4.5, 21.444], [7.194, 8.585, 22.739], [5.538, 10.498, 26.559], [8.987, 6.373, 19.976], [6.769, 3.447, 19.055], [3.788, 3.952, 26.187], [-0.048, 2.345, 20.557], [7.769, 7.714, 13.247], [4.631, 2.428, 15.912], [8.422, 3.122, 18.151], [3.809, 7.071, 14.196], [6.271, 10.114, 19.371], [6.283, 9.255, 14.097], [2.443, 6.014, 18.905], [1.204, 5.477, 10.242], [3.234, 4.342, 18.815], [5.554, 7.118, 22.999], [-0.06, 4.125, 12.182], [2.091, 10.252, 20.625], [8.305, 2.133, 13.319], [4.248, 1.155, 17.263], [7.818, 3.712, 12.212], [4.91, 4.679, 14.712], [5.254, 9.042, 15.574], [9.034, 8.316, 23.359], [5.896, 4.458, 22.222], [3.936, 1.996, 21.004], [8.941, 1.772, 22.916], [10.426, 6.876, 16.508], [8.956, 0.694, 14.898], [0.018, 10.134, 21.408], [5.833, 10.625, 16.488], [2.218, 9.771, 22.49], [9.384, 8.386, 16.146], [3.545, 3.208, 22.404], [9.218, 5.887, 17.907], [7.776, 9.624, 18.343], [0.454, 1.834, 17.552], [9.502, 5.691, 15.376], [2.309, 2.198, 17.399], [10.081, 9.849, 10.496], [-0.07, 10.086, 14.795]]}, "run_times": ["melt and quench of 2 cells with the learned potential PET-MAD, 64 runs (180 atoms): 2,871 to 10,060 s each on 4 vCPUs (AMD EPYC, Intel Xeon).", "r²SCAN relaxation, 128 runs (180 atoms): 181 to 1,734 s each on 16 vCPUs (AMD EPYC, Intel Xeon).", "HSE06 single point, 4 runs (180 atoms): 1,315 to 2,470 s each on 16 vCPUs (Intel Xeon)."]}